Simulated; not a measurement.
{"formula": "PdPt8In2", "space_group": "Immm", "property": "relaxed structure and formation energy", "method": {"name": "r²SCAN", "program": "our DFT code", "known_error": "On alloys and other crystals with few anions or none in our tests, it missed measured formation enthalpies by 0.05 eV per atom and volumes by 1.5% on average. Its competing phases and elements may have used any of our builds. Put on one zero, their energies agreed within 0.13 meV per atom in nine of ten, but about one magnetic run in fifty ended in another state."}, "notes": ["A learned potential took the relaxation's first steps, and DFT finished it. No distortion of lower symmetry was looked for, except any that an order of spins or orbitals brings, so the crystal may be unstable against one.", "The values with spin–orbit coupling rest on a further run, with no atom moved. All the others leave it out. In our tests on six compounds, our DFT code and VASP differed by 0.01 eV per atom on average in the coupling's effect on the formation energy.", "The hull is built from a list of measured and predicted phases of these elements, in the same method. Most of those were relaxed by a learned potential and then loosely by DFT, which in a few left the potential's cell as it was.", "In our tests the cohesive energies of 22 transition metals missed by 0.4 eV per atom on average, and a compound carries its elements' errors in proportion.", "The states at the Fermi level are averaged over about 0.1 eV.", "A label such as Pt1 counts that element's sites, in the structure's order.", "The formation energy is relative to fcc Pd (ferromagnetic in r²SCAN, unlike the real metal; the moments lower that metal by about 10 meV per Pd atom), fcc Pt and tetragonal In.", "Our list of phases has no other structure of this formula, so none was compared."], "structure": {"cell": {"a": 3.95, "b": 8.149, "c": 11.44}, "sites": [["Pd", "2a", 0, 0, 0], ["Pt", "4h", 0, 0.2594, 0.5], ["Pt", "4j", 0.5, 0, 0.1747], ["Pt", "8l", 0, 0.2483, 0.1637], ["In", "4i", 0, 0, 0.3514]], "relaxed_in": "r²SCAN", "before_relaxation": {"source": "a calculated one from the Alexandria database", "space_group": "Immm", "cell": {"a": 3.998, "b": 8.23, "c": 11.47}, "sites": [["Pd", "2a", 0, 0, 0], ["Pt", "4h", 0, 0.2603, 0.5], ["Pt", "4j", 0.5, 0, 0.1743], ["Pt", "8l", 0, 0.2492, 0.1636], ["In", "4i", 0, 0, 0.3511]]}}, "values": {"formation_energy_eV_per_atom": -0.272, "energy_above_hull_meV_per_atom": 59, "cohesive_energy_eV_per_atom": 5.21, "band_gap_eV": 0.0, "states_at_fermi_level_per_eV_per_atom": 0.83, "unenhanced_sommerfeld_coefficient_mJ_per_K2_per_mol_of_atoms": 1.95, "density_g_per_cm3": 17.11, "volume_Å3_per_atom": 16.74, "magnetic_order": "none", "formation_energy_with_spin_orbit_eV_per_atom": -0.25, "band_gap_with_spin_orbit_eV": 0.0, "states_at_fermi_level_with_spin_orbit_per_eV_per_atom": 0.84, "dimensions_of_bonding": 3, "is_polar": false, "nearest_neighbours_Å": {"Pt–In": 2.71, "Pt–Pt": 2.72, "Pd–Pt": 2.76}, "neighbours": {"Pd": "12 Pt (4 at 2.76, 4 at 2.78 and 4 at 2.81 Å) [cuboctahedron]", "Pt1": "2 In at 2.71 Å, 6 Pt (4 at 2.72 and 2 at 2.80 Å) and 2 Pd at 2.78 Å", "Pt2": "8 Pt (2 at 2.76, 2 at 2.80 and 4 at 2.83 Å), 2 Pd at 2.81 Å and 2 In at 2.83 Å [cuboctahedron]", "Pt3": "7 Pt at 2.72 to 2.83 Å, 1 Pd at 2.76 Å and 3 In (2 at 2.85 and 1 at 2.95 Å)", "In": "10 Pt at 2.71 to 2.95 Å and 1 In at 3.40 Å"}, "shortest_distances_of_other_pairs_Å": {"Pd–Pd": 3.95}, "lowest_mixture_of_other_formulas": [{"formula": "Pt3In", "space_group": "Pm-3m", "share_of_atoms": 0.545, "formation_energy_eV_per_atom": -0.433, "structure_is_from": "the Materials Project"}, {"formula": "Pd2Pt6In", "space_group": "P4_2/mnm", "share_of_atoms": 0.409, "formation_energy_eV_per_atom": -0.23, "structure_is_by_analogy": true}, {"formula": "Pt", "share_of_atoms": 0.045}], "energy_above_that_mixture_meV_per_atom": 59}, "notes_on_the_results": {"notes": ["No lower state came from starting with parallel or opposed spins."]}, "run_times": {"relaxation_and_ground_state": ["The learned potential PET-MAD, first guess at the structure, which DFT may not use (11 atoms): 10 s on 4 vCPUs (AMD EPYC).", "Our DFT code, r²SCAN single point, 9 runs (11 atoms): from 14 s (189 k-points, light settings) to 54 s (189 k-points, spin-polarised, light settings) on 4 vCPUs (Intel Xeon), summing to 5.1 min.", "Our DFT code, r²SCAN single point, 3 runs (11 atoms): from 6 s (189 k-points, spin-polarised, light settings) to 12 s (540 k-points) on 16 vCPUs, summing to 28 s.", "Our DFT code, r²SCAN relaxation, 2 runs (11 atoms): 14 s (288 k-points, 5 steps) and 25 s (540 k-points, 4 steps) on 16 vCPUs (Intel Xeon).", "Our DFT code, r²SCAN single point with band energies (11 atoms, 288 k-points, bands at 193 k-points): 12 s on 16 vCPUs (Intel Xeon).", "Our DFT code, r²SCAN single point with density of states (11 atoms, 135 k-points, 1,080-point k-mesh for the density of states): 11 s on 16 vCPUs (Intel Xeon).", "Our DFT code, r²SCAN+SOC single point with density of states (11 atoms, 135 k-points, 1,080-point k-mesh for the density of states): 31 s on 16 vCPUs (Intel Xeon).", "Together these used 53 vCPU-minutes."]}}